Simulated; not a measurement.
{"formula": "Sr5LaAg6", "space_group": "Immm", "property": "orbital make-up of the electronic states", "method": {"name": "r²SCAN, with Löwdin's projections of the states", "program": "our DFT code", "known_error": "In our tests on 61 crystals, our DFT code and VASP agreed within 0.05 eV on a centre and 1 point on a share nine times in ten, but another choice of orbitals often changes a share by 10 to 60% of itself, and typically moves a centre by 0.1 eV, or by 0.3 for an early metal's d and 0.7 for a metal's p."}, "notes": ["Our DFT code projects the states on free atoms' orbitals, made orthogonal by Löwdin's method, and our own script averages over energy, so counts and shares are approximate.", "A shell's centre is the mean energy of the middle 80% of its filled states, over all its element's atoms, and its marks are the means around their 10% and 90% points. Its count includes its share of the bonds, so a formally empty shell has one too.", "Energies are from the Fermi level, and states are counted down to −12 eV, or −17 for La 5d. A shell may have gaps between its marks, so its centre is a mean and needn't be a level. Weight in a distant band can pull a mark far out, and the centre too.", "Densities of states are of both spins, and are converged to about 5%, except beside narrow peaks and in dips. Those at the Fermi level are averaged over about 0.1 eV, so beside a steep edge they take in its tail.", "The rest of the states lies in shells that aren't named, such as most elements' outer s, or in no orbital, as between the atoms. Most metals' empty p shells aren't projected on, so their neighbours' counts and shares take in part of that weight.", "The empty d shell of Sr is projected on for the shares, and not for the counts.", "The d shells of Sr and La are wide enough to take in part of the neighbours' states, so their weight in the filled states and at the Fermi level can be too high.", "The f shell of La is empty in the free atom, so its count is mixed in from other states, and its weight in the filled states and at the Fermi level depends much on the projection."], "structure": {"cell": {"a": 5.506, "b": 7.709, "c": 16.494}, "sites": [["Sr", "2a", 0, 0, 0], ["Sr", "4i", 0, 0, 0.3291], ["Sr", "4j", 0.5, 0, 0.1632], ["La", "2d", 0.5, 0, 0.5], ["Ag", "4h", 0, 0.2266, 0.5], ["Ag", "8l", 0, 0.2601, 0.1613]], "relaxed_in": "r²SCAN", "starting_structure": "a calculated one from the Alexandria database"}, "values": {"filled_shells": {"La 5d": {"electrons_per_atom": 2.7, "centre_eV": -1.55, "lower_mark_eV": -4.8, "upper_mark_eV": -0.2}, "La 4f": {"electrons_per_atom": 0.1, "centre_eV": -1.89, "lower_mark_eV": -5.1, "upper_mark_eV": -0.1}, "Ag 4d": {"electrons_per_atom": 9.9, "centre_eV": -4.96, "lower_mark_eV": -5.2, "upper_mark_eV": -4.7}}, "states_at_the_fermi_level_per_eV_per_atom": 0.77, "mean_states_per_eV_per_atom_in_ranges_from_the_fermi_level": {"−1.5 to 0 eV": 0.39, "−0.3 to 0 eV": 0.74, "0 to 0.3 eV": 0.78, "0 to 1.5 eV": 0.73}, "shares_at_the_fermi_level_percent": {"Sr 4d": 48, "La 5d": 16, "Ag 4d": 3, "La 4f": 2, "the rest": 32}, "states_at_the_fermi_level_per_eV_per_atom_of_its_element": {"Sr 4d": 0.88, "La 5d": 1.43, "La 4f": 0.17, "Ag 4d": 0.042}}, "ground_state": {"method": "r²SCAN", "program": "our DFT code", "energy_above_hull_meV_per_atom": 48, "magnetic_order": "none"}, "notes_on_the_results": {"notes": ["Within 1.5 eV of the Fermi level the density of states, per eV and atom and averaged over about 0.1 eV, is highest (1.24) at the upper end of that range. Within 1.5 eV of the Fermi level it is lowest (0.16) at −1.40 eV."]}, "run_times": {"this_property": ["Our DFT code, r²SCAN single point with density of states, 2 runs (12 atoms, 7×7×7 k-mesh, 13×13×13 k-mesh for the density of states): 62 s to 2.1 min each on 16 vCPUs.", "Of these, the runs added for the analysis of the shells (methods run: r²SCAN) used 34 vCPU-minutes.", "Of these, the runs added for the analysis of the Fermi level (methods run: r²SCAN) used 17 vCPU-minutes.", "A calculation may also rest on runs that weren't added for it."]}}